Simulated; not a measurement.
{"formula": "BaBi2Nb2O9", "space_group": "I4/mmm", "property": "electronic permittivity and Born charges", "method": {"name": "HSE06 perturbation theory, with the ions held, on the structure from r²SCAN", "program": "dft", "known_error": "In our tests of HSE06 on 19 crystals without moments, the electronic permittivity was typically 2% from the measured one, and at worst 35% too low."}, "notes": ["Those differ slightly, which adds to the error of any difference between the runs, and can by itself fail a check.", "The indices and the reflectance, at normal incidence, hold well below the gap and above the vibrations, and the polarisability is by Clausius and Mossotti's relation. A single permittivity is a mean over directions, and the single index and the reflectance follow from the mean electronic permittivity. The principal indices are listed lowest first, and the birefringence is their spread.", "Tensors have x along a and y in the plane of a and b, and a Born tensor is that of the atom at its site's listed position, with a row for each direction of the field. An element's sites are numbered in the structure's order.", "The values leave out spin–orbit coupling.", "The remaining notes are on the crystal's structure and ground state.", "The gap in r²SCAN is typically 20 to 30% too narrow, by our tests."], "caution": "Some of these results are doubtful; see the notes after them.", "values": {"electronic_permittivity": 5.55, "refractive_index": 2.36, "principal_refractive_indices": [2.288, 2.39, 2.39], "birefringence": 0.101, "reflectance_below_the_gap": 0.163, "electronic_polarisability_Å3_per_formula_unit": 27.6, "electronic_permittivity_tensor": [[5.71, 0, 0], [0, 5.71, 0], [0, 0, 5.24]], "born_charges_e": [{"site": "Ba", "mean": 2.79, "tensor": [[2.78, 0, 0], [0, 2.78, 0], [0, 0, 2.79]]}, {"site": "Bi", "mean": 4.73, "tensor": [[5.18, 0, 0], [0, 5.18, 0], [0, 0, 3.81]]}, {"site": "Nb", "mean": 8.02, "tensor": [[8.25, 0, 0], [0, 8.25, 0], [0, 0, 7.57]]}, {"site": "O1", "mean": -3.22, "tensor": [[-2.32, 0, 0], [0, -2.32, 0], [0, 0, -5.02]]}, {"site": "O2", "mean": -2.92, "tensor": [[-3.24, 0, 0], [0, -3.24, 0], [0, 0, -2.27]]}, {"site": "O3", "mean": -2.97, "tensor": [[-2.22, 0, 0], [0, -2.22, 0], [0, 0, -4.47]]}, {"site": "O4", "mean": -3.32, "tensor": [[-6.42, 0, 0], [0, -1.78, 0], [0, 0, -1.76]]}]}, "structure": {"cell": {"a": 3.943, "c": 24.663}, "sites": [["Ba", "2a", 0, 0, 0], ["Bi", "4e", 0, 0, 0.2012], ["Nb", "4e", 0, 0, 0.4105], ["O", "2b", 0, 0, 0.5], ["O", "4d", 0, 0.5, 0.25], ["O", "4e", 0, 0, 0.3351], ["O", "8g", 0, 0.5, 0.0822]], "relaxed_in": "r²SCAN", "starting_structure": "a calculated one from the Open Quantum Materials Database"}, "ground_state": {"method": "r²SCAN", "program": "dft", "energy_above_hull_meV_per_atom": 21, "magnetic_order": "none"}, "notes_on_the_results": {"notes": ["The field's k-mesh was a little too coarse. So HSE06's response is corrected by two thirds of the change that r²SCAN shows from that mesh to a converged one, since HSE06's electronic permittivity changed by about that share in our tests. Uncorrected, the mean electronic permittivity is 5.48.", "The structure's stability wasn't tested in HSE06. In r²SCAN a vibration at Γ is imaginary, at 79i cm⁻¹.", "The remaining notes are on the crystal's structure and ground state.", "The crystal lies 21 meV per atom above another structure of this formula, one from the Materials Project in space group Cmc2_1."]}, "run_times": {"this_property": ["HSE06 single point (14 atoms, 25 k-points): 8 s on 16 vCPUs (Intel Xeon).", "HSE06 DFPT permittivity and Born charges with their ground state (14 atoms, 25 k-points): 4.8 min on 16 vCPUs (AMD EPYC).", "r²SCAN DFPT permittivity and Born charges with their ground state (14 atoms, 25 k-points): 66 s on 4 vCPUs (AMD EPYC).", "r²SCAN DFPT permittivity and Born charges with their ground state (14 atoms, 100 k-points, further k-points of its own for the field's response): 15 s on 16 vCPUs (AMD EPYC).", "Together these used 87 vCPU-minutes."]}}